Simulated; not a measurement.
{"formula": "K2HI2O6Cl", "space_group": "Pca2_1", "property": "Bader charges", "method": {"name": "r²SCAN, with Bader's analysis of the density", "program": "our DFT code", "known_error": "In our tests on over 100 crystals, our DFT code's and VASP's mean charges of an element differed by 0.01 e in the median, and by about 0.3 e at most, in perchlorates, where our DFT code's match a calculation with all the electrons."}, "notes": ["Sites are numbered by element in the order of the structure's list, and are given only where an element's atoms differ by 0.05 e or more.", "A Bader charge is not an oxidation state: in a salt it's usually smaller, and in an alloy it also counts how the atoms share the space.", "Our own script averages the atoms' charges, and gives any maximum of the density on a bond between two like atoms of a non-metal or metalloid to those atoms.", "The values leave out spin–orbit coupling.", "The remaining notes are on the crystal's structure and ground state.", "The gap in r²SCAN is typically 20 to 30% too narrow, by our tests."], "structure": {"cell": {"a": 15.07, "b": 6.55, "c": 8.596}, "sites": [["K", "4a", 0.0169, 0.0226, 0], ["K", "4a", 0.2331, 0.5604, 0.0103], ["H", "4a", 0.1034, 0.2858, 0.7366], ["I", "4a", 0.0359, 0.4996, 0.2647], ["I", "4a", 0.2178, 0.0622, 0.2721], ["Cl", "4a", 0.1246, 0.7783, 0.7276], ["O", "4a", 0.038, 0.2623, 0.7255], ["O", "4a", 0.0559, 0.4438, 0.0632], ["O", "4a", 0.1137, 0.1876, 0.3321], ["O", "4a", 0.1299, 0.6595, 0.3057], ["O", "4a", 0.1939, 0.0139, 0.0702], ["O", "4a", 0.2135, 0.2882, 0.7545]], "relaxed_in": "r²SCAN", "starting_structure": "a calculated one from the Materials Project"}, "values": {"mean_charges_e": {"K": 0.88, "H": 0.65, "I": 2.64, "Cl": -0.74, "O": -1.16}, "charges_of_unlike_sites_e": {"O1": -1.2, "O2": -1.14, "O3": -1.16, "O4": -1.15, "O5": -1.15, "O6": -1.16}, "mean_basin_volumes_Å3": {"K": 19.9, "H": 1.6, "I": 17.0, "Cl": 31.7, "O": 17.5}}, "ground_state": {"method": "r²SCAN", "program": "our DFT code", "energy_above_hull_meV_per_atom": 0, "magnetic_order": "none"}, "run_times": {"this_property": ["Our DFT code, r²SCAN single point with Bader charges (48 atoms, 48 k-points): 30 s on 16 vCPUs (AMD EPYC)."]}}